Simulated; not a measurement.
{"reaction": "[Ga(C₂H₃O₂)(H₂O)₅]²⁺ + C₂H₃O₂⁻ ⇌ [Ga(C₂H₃O₂)₂(H₂O)₄]⁺ + H₂O", "what": "Binding of C₂H₃O₂⁻, to give Ga(III) with 2 × acetate, at a net charge of +1", "ligand": {"name": "acetate", "as_a_neutral_molecule": "C₂H₄O₂", "SMILES_without_its_movable_protons,_and_with_its_donors_numbered": "[O-:1]C(C)=[O:2]"}, "about": "An equilibrium in water at 25 °C and infinite dilution, of the sort that decides what wet etches, cleans and polishes dissolve and keep in solution. A complex here has one central atom, and is given in its lowest form found, with whatever number of bound waters that has. Ions and ligands are crossed to fill series, so many of these species would really precipitate, polymerise or react further, or form too slowly to be seen, and none of that is considered.", "series": ["Binding of C₂H₃O₂⁻, to give M(III) with 2 × acetate, at a net charge of +1", "Binding of L, with a charge of −1, to give Ga(III) with 2 × L, at a net charge of +1", "Binding of C₂H₃O₂⁻, to give Ga(III) with n × acetate, at a net charge of +3 − n"], "method": {"solvent": "There are two models of the water, both inside a continuum. The fuller one gives each solute 12 explicit outer waters, beyond any that are bound to its centre. The other has no outer waters. The continuum has no hydrogen bonds, and hydrates small or highly charged ions too weakly, so without outer waters a reaction that neutralises charge is often too favourable by many powers of ten.", "structures": "The learned potential OrbMol-v2, with a cheap continuum and corrections from DFT, searched the number of bound waters, the donors, the protons' places, the shape and the conformation. The lowest forms were then relaxed in B3LYP-D4 by PySCF, in C-PCM water with SMD's radii, with def2-SVP on H to F, def2-TZVP on heavier atoms (less the main groups' f functions), and diffuse functions on N, chalcogens and halogens. They were ranked by their free energy in ωB97M-V, the main method, less 8 kJ/mol for each bound water, which is our estimate of its gain from outer waters. The lowest was given outer waters, as were any close second and any likely form with one or two more bound waters, which may last only among outer ones. The lowest of those was then taken, by that method and the potential's vibrations, or by DFT's own where those were in doubt. It's used in every method. The model with no outer waters uses the form from which that cluster was begun, which needn't be its own lowest. Except under its clusters, a species is described below as it is with no outer waters.", "outer_waters": "The learned potential searched about 250 arrangements of the outer waters on that form, and B3LYP-D4 relaxed the whole of the likeliest cluster in which the solute keeps its protons and ligands. Its vibrations are from one-sided differences of DFT's forces, less the potential's estimate of their anharmonic error. A solute X has the chemical potential of X(H₂O)₁₂, less that of (H₂O)₁₂ at a twelfth of the liquid's concentration. One minimum so stands for the liquid's many arrangements. Bound waters may come off as it relaxes, which leaves more than 12 outer ones, and those further ones are subtracted at water's own chemical potential. The solute's conformation isn't searched again among the waters, so it may keep an inner hydrogen bond that they would really open. A free ligand, or an ion with only water's ligands, usually has the mean of two or three independent searches. Any CCSD(T) value with outer waters is ωB97M-V's, plus what CCSD(T) changes in the reaction without them, in which each proton is for this counted as H₃O⁺ less H₂O. There is none if a species has another form among the waters.", "free_energies": "All methods share the terms for nuclear motion: a rigid rotor with B3LYP-D4's unscaled harmonic vibrations, from differences of its forces, with Grimme's free-rotor entropy for modes under about 100 cm⁻¹. Small imaginary wavenumbers, which waters' nearly free turns often give, count as real. The terms include the spin's multiplicity and the symmetry number, which for a complex and its clusters is that of its donors on the nearest ideal polyhedron, halved if it's chiral and its ligand isn't. A linear complex has the whole molecule's, if that is larger. Other forms, conformers and orbital degeneracy aren't counted. Solutes are at 1 mol/L, and water is the pure liquid.", "energies": "Final energies are single points by PySCF, in the def2-TZVPD basis with density fitting, in SMD's continuum of water at 25 °C, with SMD18's radii for Br and I and at least 2 Å for each metal. Elements past Kr have def2's scalar-relativistic core potentials, and there is no other relativity, no spin–orbit coupling and no counterpoise correction. The second continuum is C-PCM, with 1.2 times the van der Waals radii (1.32 Å for H, and at least 2.4 Å for metals) and no surface tensions. The values in a vacuum are on the same structures. There most ions with two or more negative charges don't bind their last electrons, which only the basis holds in. CCSD(T) is a composite estimate of its basis limit in a vacuum, with ωB97M-V's solvation energy added: Hartree–Fock in quadruple zeta, MP2's correlation extrapolated from triple and quadruple zeta (both by PySCF), and Psi4's DLPNO-CCSD(T) less its local MP2 in triple zeta, with its normal cut-offs, but for a tight one on pairs and looser ones on triples. The bases are jun-cc-pV(n+d)Z for H, B to F and Al to Cl, cc-pwCVnZ for the d block, and aug-cc-pwCVnZ less its highest diffuse shell for the heavier p block, with core potentials from Cu on. The d block's outer cores and the heavier p block's d shells are correlated, and other cores are frozen. On 14 small reactions of ours, the local approximation was 0.014 eV (0.6% of their mean size) from canonical CCSD(T) on average, and at most 0.04 eV (3%), and bound every complex a little too weakly.", "water": "With outer waters, a water molecule's chemical potential is the step from (H₂O)₁₂ to (H₂O)₁₃, by the means of about 16 searches of each. Without them, it's that of one molecule in the continuum, at 55.34 mol/L.", "properties": "Charges, spins and Wiberg's bond orders are of ωB97M-V's orbitals in SMD, in intrinsic atomic orbitals that are built on the free atoms' Hartree–Fock orbitals. The frontier levels are that calculation's too, where the lowest empty one is often a diffuse state, and the dipole is about the centre of mass.", "tests": "Of 464 species that were searched again with twice the starts, 13 came out over 14 kJ/mol lower with outer waters, which is 2.5 powers of ten in a constant, and 13 as much higher. The largest fall was 25 kJ/mol. Of 925 searches of outer waters on ions that had several, 1 ended over 25 kJ/mol above their middle one, or the lower of two. Such a stray is left out, but wouldn't be noticed in a complex with a ligand, which nearly always has only one. In 189 reactions with no outer waters, ωB97M-V/def2-QZVPPD was 2.9 kJ/mol from the main method on average (4.2% of their free energies' mean size). In 189 reactions with no outer waters, ωB97M-V by Psi4 was 0.9 kJ/mol from the main method on average (1.3% of their free energies' mean size).", "runs": "The runs below include those on rival forms, whose warnings needn't apply to the forms that are used."}, "doubts": ["Some of these results are doubtful; see the notes after them."], "results": [{"model": "with 12 outer waters", "equation": "[Ga(C₂H₃O₂)(H₂O)₅]²⁺ + C₂H₃O₂⁻ ⇌ [Ga(C₂H₃O₂)₂(H₂O)₄]⁺ + H₂O", "known_error": "Against 553 binding constants that were measured, or follow from measured constants, ωB97M-V's values with 12 outer waters were 2.5 powers of ten off on average (50% of their mean size), with a mean error of +1.8. The other methods' average misses were: PBE0-D3(BJ) 3.3, r²SCAN-D4 2.9, CCSD(T) 2.5 (on 131). Between like-charged cases that differ only in the ion or the ligand, the 2741 changes were off by 67% of their measured mean size, and 92% of the 1754 of a power of ten or more had the right sign. Within one oxidation state, the 2708 changes were off by 67% of their measured mean size, and 92% of the 1736 of a power of ten or more had the right sign. The check of ωB97M-V, whose marks were 2 powers of ten, 50% and 85%, was missed. For the 270 with a ligand that we class, like this one, as binding by one donor, the mean error was +0.3, with a standard deviation of 1.9. For the 137 with this case's charges, the mean error was +1.3, with a standard deviation of 2.0. For the 7 with this ion, the mean error was +3.3, with a standard deviation of 3.2. For the 17 with this ligand, the mean error was +0.6, with a standard deviation of 1.3.", "scatter": "Independent searches of one solute's outer waters scatter by about 6 kJ/mol, which here is a standard deviation of about 1.5 in the value.", "log₁₀ K of binding": {"ωB97M-V": 3.5, "PBE0-D3(BJ)": 2.8, "r²SCAN-D4": 2.2, "CCSD(T)": 4.2}, "agreement": "The 4 methods agree in sign, and span 2.0, or 57% of ωB97M-V's value. They share the structures and the model of the water, whose errors aren't in that spread."}, {"model": "with no outer waters", "equation": "[Ga(C₂H₃O₂)(H₂O)₅]²⁺ + C₂H₃O₂⁻ ⇌ [Ga(C₂H₃O₂)₂(H₂O)₄]⁺ + H₂O", "known_error": "Against 553 binding constants that were measured, or follow from measured constants, ωB97M-V's values with no outer waters were 9.3 powers of ten off on average (185% of their mean size), with a mean error of +9.3. The other methods' average misses were: PBE0-D3(BJ) 10.0, r²SCAN-D4 10.1, LC-ωPBE-D3(BJ) 10.4, CCSD(T) 9.1 (on 188). Between like-charged cases that differ only in the ion or the ligand, the 2741 changes were off by 121% of their measured mean size, and 93% of the 1754 of a power of ten or more had the right sign. Within one oxidation state, the 2708 changes were off by 120% of their measured mean size, and 93% of the 1736 of a power of ten or more had the right sign. The check of ωB97M-V, whose marks were 2 powers of ten, 50% and 85%, was missed. For the 270 with a ligand that we class, like this one, as binding by one donor, the mean error was +6.9, with a standard deviation of 5.1. For the 137 with this case's charges, the mean error was +7.7, with a standard deviation of 4.2. For the 7 with this ion, the mean error was +16.2, with a standard deviation of 8.6. For the 17 with this ligand, the mean error was +5.8, with a standard deviation of 2.4.", "log₁₀ K of binding": {"ωB97M-V": 11.8, "PBE0-D3(BJ)": 12.2, "r²SCAN-D4": 12.6, "LC-ωPBE-D3(BJ)": 11.7, "CCSD(T)": 12.5}, "agreement": "The 5 methods agree in sign, and span 0.9, or 8% of ωB97M-V's value. They share the structures and the model of the water, whose errors aren't in that spread.", "in_another_continuum": {"ωB97M-V in C-PCM": 19.9}}], "free_energy's_parts_kJ_per_mol": {"ωB97M-V energy in a vacuum": -977.2, "ωB97M-V SMD solvation": 889.0, "B3LYP-D4 nuclear motion, with spin and symmetry": 20.8, "total with no outer waters": -67.3, "ωB97M-V change to the model with outer waters": 47.5, "total with 12 outer waters": -19.9}, "species": [{"species": "[Ga(C₂H₃O₂)(H₂O)₅]²⁺", "spin": "singlet", "coordination_number": 6, "shape": "octahedral", "opposite_each_other": ["H₂O and H₂O", "H₂O and H₂O", "H₂O and carboxyl O of C₂H₃O₂"], "bonds_to_the_centre": [{"donor": "carboxyl O of C₂H₃O₂", "B3LYP-D4_lengths_Å": [1.931], "ωB97M-V_bond_orders": [0.5]}, {"donor": "H₂O", "B3LYP-D4_lengths_Å": [1.979, 2.011, 2.019, 2.024, 2.033], "ωB97M-V_bond_orders": [0.42, 0.39, 0.38, 0.38, 0.38]}], "ωB97M-V_charges_e": {"Ga": 1.39, "C₂H₃O₂": -0.51, "H₂O, on average": 0.22}, "most_positive_proton": {"on": "O", "ωB97M-V_charge_e": 0.455, "B3LYP-D4_bond_length_Å": 0.973}, "ωB97M-V_levels_eV": {"highest filled": -10.883, "lowest empty": 0.236}, "ωB97M-V_dipole_D": 11.11, "ωB97M-V_SMD_solvation_energy_kJ_per_mol": -949.3, "CCSD_T1_diagnostic": 0.0124, "B3LYP-D4_zero_point_energy_kJ_per_mol": 466.1, "symmetry_number": 4, "searched": {"relaxations by the learned potential": 528, "constitutions ranked by DFT": 33, "forms that DFT began to relax": 9}, "other_forms": [{"form": "[Ga(C₂H₃O₂)(H₂O)₄]²⁺", "spin": "singlet", "shape": "octahedral", "donors": {"carboxyl O of C₂H₃O₂": 2, "H₂O": 4}, "free_energy_above_it_with_no_outer_waters_kJ_per_mol": {"ωB97M-V": 12.6, "PBE0-D3(BJ)": 16.5, "r²SCAN-D4": 18.6, "LC-ωPBE-D3(BJ)": 12.4}}], "its_clusters_with_outer_waters": [{"hydrogen_bonds_given_to_the_outer_waters": 9, "hydrogen_bonds_taken_from_them": 2, "ωB97M-V_charge_on_them_e": 0.75, "B3LYP-D4_bonds_to_the_centre_Å": {"carboxyl O of C₂H₃O₂": [1.998], "H₂O": [1.975, 1.994, 1.996, 2.009, 2.031]}, "ωB97M-V_chemical_potential_less_that_with_no_outer_waters_kJ_per_mol": -62.6}]}, {"species": "C₂H₃O₂⁻", "spin": "singlet", "ωB97M-V_most_negative_donor's_charge_e": -0.8, "ωB97M-V_levels_eV": {"highest filled": -9.431, "lowest empty": 1.207}, "ωB97M-V_dipole_D": 5.56, "ωB97M-V_SMD_solvation_energy_kJ_per_mol": -301.2, "CCSD_T1_diagnostic": 0.0168, "B3LYP-D4_zero_point_energy_kJ_per_mol": 126.5, "symmetry_number": 1, "searched": {"relaxations by the learned potential": 132, "constitutions ranked by DFT": 1, "forms that DFT began to relax": 1}, "its_clusters_with_outer_waters": [{"hydrogen_bonds_given_to_the_outer_waters": 0, "hydrogen_bonds_taken_from_them": 5, "ωB97M-V_charge_on_them_e": -0.38, "ωB97M-V_chemical_potential_less_that_with_no_outer_waters_kJ_per_mol": -10.3}, {"hydrogen_bonds_given_to_the_outer_waters": 0, "hydrogen_bonds_taken_from_them": 6, "ωB97M-V_charge_on_them_e": -0.39, "ωB97M-V_chemical_potential_less_that_with_no_outer_waters_kJ_per_mol": -15.6}, {"hydrogen_bonds_given_to_the_outer_waters": 0, "hydrogen_bonds_taken_from_them": 5, "ωB97M-V_charge_on_them_e": -0.39, "ωB97M-V_chemical_potential_less_that_with_no_outer_waters_kJ_per_mol": -14.6}]}, {"species": "[Ga(C₂H₃O₂)₂(H₂O)₄]⁺", "spin": "singlet", "coordination_number": 6, "shape": "octahedral", "opposite_each_other": ["H₂O and H₂O", "H₂O and H₂O", "carboxyl O of C₂H₃O₂ and carboxyl O of C₂H₃O₂"], "bonds_to_the_centre": [{"donor": "carboxyl O of C₂H₃O₂", "B3LYP-D4_lengths_Å": [1.941, 1.941], "ωB97M-V_bond_orders": [0.48, 0.48]}, {"donor": "H₂O", "B3LYP-D4_lengths_Å": [2.011, 2.011, 2.054, 2.056], "ωB97M-V_bond_orders": [0.39, 0.39, 0.36, 0.36]}], "ωB97M-V_charges_e": {"Ga": 1.34, "C₂H₃O₂, on average": -0.53, "H₂O, on average": 0.18}, "most_positive_proton": {"on": "O", "ωB97M-V_charge_e": 0.447, "B3LYP-D4_bond_length_Å": 0.973}, "ωB97M-V_levels_eV": {"highest filled": -10.703, "lowest empty": 0.412}, "ωB97M-V_dipole_D": 12.55, "ωB97M-V_SMD_solvation_energy_kJ_per_mol": -330.7, "CCSD_T1_diagnostic": 0.0138, "B3LYP-D4_zero_point_energy_kJ_per_mol": 531.7, "symmetry_number": 8, "searched": {"relaxations by the learned potential": 220, "constitutions ranked by DFT": 25, "forms that DFT began to relax": 9}, "other_forms": [{"form": "[Ga(C₂H₃O₂)₂(H₂O)₃]⁺", "spin": "singlet", "shape": "octahedral", "donors": {"carboxyl O of C₂H₃O₂": 3, "H₂O": 3}, "free_energy_above_it_with_no_outer_waters_kJ_per_mol": {"ωB97M-V": 3.2, "PBE0-D3(BJ)": 6.8, "r²SCAN-D4": 8.9, "LC-ωPBE-D3(BJ)": 2.6}}], "B3LYP-D4_harmonic_wavenumbers_cm⁻¹": "44i 28 35 37 48 70 74 83 108 130 138 156 189 203 208 210 219 226 247 294 307 339 372 398 405 470 471 478 499 548 556 617 619 674 678 682 699 736 744 941 945 1025 1027 1047 1048 1066 1083 1337 1338 1404 1405 1420 1421 1423 1424 1557 1565 1573 1575 1621 1628 2852 2856 3048 3048 3130 3130 3172 3172 3721 3724 3770 3770 3796 3797", "B3LYP-D4_atoms_Å": "Ga 0.000 0.000 0.000; O 1.703 0.868 -0.334; C 2.892 0.358 -0.394; C 4.003 1.347 -0.621; O 3.126 -0.862 -0.275; H 3.810 1.903 -1.552; H 4.006 2.080 0.202; H 4.976 0.845 -0.677; O -1.803 -0.701 0.154; C -2.509 -0.950 1.211; C -3.878 -1.516 0.948; O -2.104 -0.749 2.374; H -4.426 -1.677 1.884; H -3.773 -2.470 0.406; H -4.437 -0.829 0.295; O 0.792 -1.848 0.055; O -0.789 1.898 -0.027; O -0.269 -0.170 -2.029; O 0.264 0.124 1.990; H 0.489 -2.429 -0.663; H 1.783 -1.673 -0.089; H -0.270 2.554 -0.524; H -1.701 1.957 -0.361; H -1.193 -0.131 -2.332; H 0.225 0.472 -2.568; H -0.637 -0.167 2.360; H 0.438 1.025 2.311", "its_clusters_with_outer_waters": [{"hydrogen_bonds_given_to_the_outer_waters": 6, "hydrogen_bonds_taken_from_them": 3, "ωB97M-V_charge_on_them_e": 0.46, "B3LYP-D4_bonds_to_the_centre_Å": {"carboxyl O of C₂H₃O₂": [1.969, 1.98], "H₂O": [1.985, 2.003, 2.013, 2.034]}, "ωB97M-V_chemical_potential_less_that_with_no_outer_waters_kJ_per_mol": -37.7}], "the_first_cluster's_B3LYP-D4_atoms_Å": "Ga 0.000 0.000 0.000; O 1.767 0.869 0.005; C 2.927 0.347 -0.171; C 4.087 1.298 -0.304; O 3.123 -0.891 -0.254; H 3.808 2.318 -0.012; H 4.935 0.940 0.297; H 4.405 1.305 -1.358; O -1.750 -0.927 -0.023; C -2.873 -0.537 0.482; C -4.088 -1.297 0.023; O -2.966 0.424 1.276; H -4.961 -1.063 0.644; H -3.886 -2.377 0.031; H -4.296 -1.007 -1.020; O 0.838 -1.675 0.794; O -0.786 1.655 -0.763; O 0.277 -0.769 -1.829; O -0.360 0.742 1.836; H 0.379 -2.493 0.465; H 1.760 -1.661 0.415; H -0.263 2.502 -0.818; H -1.554 1.662 -1.403; H -0.554 -0.779 -2.380; H 0.942 -0.248 -2.371; H -1.350 0.801 1.860; H -0.003 1.687 1.920; O 0.067 0.157 -5.328; H -0.232 0.948 -5.802; H -0.680 -0.081 -4.731; O 0.709 3.836 -0.777; H 1.383 3.644 -1.486; H 0.276 4.663 -1.036; O 2.473 3.166 -2.700; H 2.296 2.231 -2.977; H 2.369 3.693 -3.506; O 0.628 3.170 1.976; H 1.540 3.043 2.331; H 0.747 3.449 1.043; O -0.872 -3.557 -0.128; H -0.685 -3.886 -1.021; H -1.424 -2.756 -0.261; O -2.902 1.653 -2.331; H -2.881 2.418 -2.956; H -3.606 1.842 -1.664; O 1.948 0.566 -3.376; H 2.709 -0.062 -3.408; H 1.409 0.439 -4.195; O -1.851 -0.578 -3.429; H -2.471 -1.313 -3.551; H -2.374 0.172 -3.047; O 4.005 -1.221 -2.941; H 3.791 -1.264 -1.984; H 3.845 -2.117 -3.274; O -2.736 3.771 -4.061; H -1.845 4.156 -4.038; H -2.869 3.524 -4.990; O -4.651 2.136 -0.254; H -4.619 3.067 0.012; H -4.148 1.657 0.437; O 3.126 2.656 3.036; H 3.511 3.376 3.560; H 3.780 2.485 2.339"}], "notes_on_the_results": {"doubts": ["[Ga(C₂H₃O₂)(H₂O)₅]²⁺: In a cluster with outer waters: It has an imaginary wavenumber of 114i cm⁻¹, which was counted as real, so it may not be a minimum."]}, "run_times": ["a search by a learned potential (OrbMol-v2, with a cheap continuum), with single points by B3LYP-D4 in C-PCM water in PySCF, 3 runs (3 to 23 atoms): 18 to 318 s each on 8 vCPUs (AMD EPYC, Intel Xeon).", "relaxation of the likeliest forms by B3LYP-D4 in C-PCM water, in PySCF, 2 runs (23 to 27 atoms): 655 to 791 s each on 8 vCPUs (AMD EPYC).", "a search by a learned potential (OrbMol-v2, with a cheap continuum), with single points and forces by B3LYP-D4 in C-PCM water in PySCF, 2 runs (23 atoms): 462 to 631 s each on 8 vCPUs (AMD EPYC, Intel Xeon).", "relaxation of the likeliest forms by B3LYP-D4 in C-PCM water, in PySCF, 2 runs (3 to 7 atoms): 17 to 29 s each on 4 vCPUs (AMD EPYC).", "vibrations by B3LYP-D4 in C-PCM water, in PySCF, 2 runs (3 to 7 atoms): 5 to 31 s each on 4 vCPUs (AMD EPYC).", "def2-TZVPD single points in PySCF, in four functionals in SMD water, and in ωB97M-V also in C-PCM and a vacuum, 7 runs (3 to 24 atoms): 11 to 776 s each on 4 vCPUs (AMD EPYC, Intel Xeon).", "vibrations by B3LYP-D4 in C-PCM water, in PySCF, 4 runs (20 to 27 atoms): 282 to 1,014 s each on 16 vCPUs (AMD EPYC, Intel Xeon).", "a search of outer waters by a learned potential (OrbMol-v2, with a cheap continuum), 5 runs (43 to 63 atoms): 577 to 1,556 s each on 32 vCPUs (AMD EPYC).", "relaxation with outer waters by B3LYP-D4 in C-PCM water, in PySCF, 4 runs (43 to 59 atoms): 378 to 1,105 s each on 16 vCPUs (AMD EPYC, Intel Xeon).", "vibrations with outer waters by B3LYP-D4 in C-PCM water, in PySCF, 9 runs (43 to 63 atoms): 1,061 to 4,273 s each on 32 vCPUs (AMD EPYC, Intel Xeon).", "def2-TZVPD single points in PySCF, in three functionals in SMD water, 2 runs (59 to 63 atoms): 1,073 to 1,220 s each on 32 vCPUs (AMD EPYC, Intel Xeon).", "def2-TZVPD single points in PySCF, in three functionals in SMD water, 3 runs (43 atoms): 897 to 1,159 s each on 8 vCPUs (AMD EPYC).", "a search by a learned potential (OrbMol-v2, with a cheap continuum), with single points and forces by B3LYP-D4 in C-PCM water in PySCF (27 atoms): 515 s on 16 vCPUs (AMD EPYC).", "def2-TZVPD single points in PySCF, in four functionals in SMD water, and in ωB97M-V also in C-PCM and a vacuum, 3 runs (27 atoms): 608 to 642 s each on 8 vCPUs (AMD EPYC).", "relaxation with outer waters by B3LYP-D4 in C-PCM water, in PySCF (63 atoms): 1,381 s on 32 vCPUs (AMD EPYC)."]}